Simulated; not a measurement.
{"formula": "MgPt2In", "space_group": "P4/mmm", "property": "relaxed structure and formation energy", "method": {"name": "r²SCAN", "program": "our DFT code", "known_error": "On alloys and other crystals with few anions or none in our tests, it missed measured formation enthalpies by 0.05 eV per atom and volumes by 1.5% on average. Its competing phases and elements may have used one too. Put on one zero, their energies agreed within 0.13 meV per atom in nine of ten, but about one magnetic run in fifty ended in another state."}, "notes": ["A learned potential took the relaxation's first steps, and DFT finished it. No distortion of lower symmetry was looked for, except any that an order of spins or orbitals brings, so the crystal may be unstable against one.", "The values with spin–orbit coupling rest on a further run, with no atom moved. All the others leave it out. In our tests on six compounds, our DFT code and VASP differed by 0.01 eV per atom on average in the coupling's effect on the formation energy.", "The hull is built from a list of measured and predicted phases of these elements, in the same method. Most of those were relaxed by a learned potential and then loosely by DFT, which in a few left the potential's cell as it was.", "In our tests the cohesive energies of 22 transition metals missed by 0.4 eV per atom on average, and a compound carries its elements' errors in proportion.", "The states at the Fermi level are averaged over about 0.1 eV.", "The formation energy is relative to hcp Mg, fcc Pt and tetragonal In."], "caution": "Some of these results are doubtful; see the notes after them.", "values": {"formation_energy_eV_per_atom": -0.749, "energy_above_hull_meV_per_atom": 20, "cohesive_energy_eV_per_atom": 4.62, "band_gap_eV": 0.0, "states_at_fermi_level_per_eV_per_atom": 0.23, "unenhanced_sommerfeld_coefficient_mJ_per_K2_per_mol_of_atoms": 0.53, "density_g_per_cm3": 13.31, "volume_Å3_per_atom": 16.5, "magnetic_order": "none", "formation_energy_with_spin_orbit_eV_per_atom": -0.713, "band_gap_with_spin_orbit_eV": 0.0, "states_at_fermi_level_with_spin_orbit_per_eV_per_atom": 0.23, "dimensions_of_bonding": 3, "is_polar": false, "nearest_neighbours_Å": {"Mg–Pt": 2.82, "Pt–In": 2.82}, "neighbours": {"Mg": "8 Pt at 2.82 Å and 4 In at 2.96 Å [cuboctahedron]", "Pt": "4 Mg at 2.82 Å, 4 In at 2.82 Å and 4 Pt at 2.96 Å [cuboctahedron]", "In": "8 Pt at 2.82 Å and 4 Mg at 2.96 Å [cuboctahedron]"}, "shortest_distances_of_other_pairs_Å": {"Mg–Mg": 3.77, "In–In": 3.77}, "lowest_mixture_of_other_formulas": [{"formula": "PtIn", "space_group": "P6_3/mmc", "share_of_atoms": 0.5, "formation_energy_eV_per_atom": -0.626, "structure_is_from": "OQMD"}, {"formula": "MgPt", "space_group": "P4/mmm", "share_of_atoms": 0.5, "formation_energy_eV_per_atom": -0.912, "structure_is_by_analogy": true}], "energy_above_that_mixture_meV_per_atom": 20}, "structure": {"cell": {"a": 4.185, "c": 3.77}, "sites": [["Mg", "1a", 0, 0, 0], ["Pt", "2e", 0, 0.5, 0.5], ["In", "1c", 0.5, 0.5, 0]], "relaxed_in": "r²SCAN", "before_relaxation": {"source": "a calculated one from the Alexandria database", "space_group": "Cmmm", "cell": {"a": 5.98, "b": 6.232, "c": 3.645}, "sites": [["Mg", "2a", 0, 0, 0], ["Pt", "4f", 0.25, 0.25, 0.5], ["In", "2b", 0.5, 0, 0]]}}, "notes_on_the_results": {"notes": ["The crystal's relaxation began in space group Cmmm with 4 atoms in the primitive cell, and ended within 0.03 Å of the higher symmetry of space group P4/mmm.", "Learned potentials relaxed some other structures of this formula and put them higher, and DFT didn't calculate them, so one may still be lower. The nearest is in space group Fm-3m, and is estimated to lie about 35 meV per atom higher.", "The relaxed crystal is itself among the listed phases, one from Alexandria.", "No lower state came from starting with parallel spins."]}, "run_times": {"relaxation_and_ground_state": ["The learned potential PET-MAD, first guess at the structure, which DFT may not use (4 atoms): 12 s on 4 vCPUs (Intel Xeon).", "Our DFT code, r²SCAN single point, 4 runs (4 atoms): from 2 s (490 k-points, light settings) to 6 s (490 k-points, spin-polarised, light settings) on 4 vCPUs, summing to 18 s.", "Our DFT code, r²SCAN relaxation, 3 runs (4 atoms): from 8 s (600 k-points, 5 steps) to 22 s (3,146 k-points, 5 steps) on 4 vCPUs, summing to 46 s.", "Our DFT code, r²SCAN single point with band energies (4 atoms, 686 k-points, bands at 291 k-points): 14 s on 4 vCPUs (Intel Xeon 6975P-C).", "Our DFT code, r²SCAN single point with density of states (4 atoms, 2,000 k-points): 10 s on 4 vCPUs (AMD EPYC 9R45).", "Our DFT code, r²SCAN+SOC single point with density of states (4 atoms, 2,000 k-points): 24 s on 4 vCPUs (AMD EPYC 9R45).", "Together these used 8.3 vCPU-minutes."]}}